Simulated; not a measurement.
{"formula": "Li4UF8", "space_group": "Pnma", "property": "effective masses", "method": {"name": "r²SCAN+U without spin–orbit coupling or phonons, as the bare bands' conductivity masses, averaged over each edge's carriers at 300 K", "program": "The DFT code and BoltzTraP2 26.3.1"}, "notes": ["A carrier's mass is the harmonic mean over directions.", "The distance to the next band is the least at one k-point, among the states within 0.1 eV of the edge.", "A density-of-states mass is that of one band with both spins which would hold as many carriers.", "The moments are held in their order, which a real crystal may have lost at 300 K. Another order, even of nearly the same energy, can halve or double a heavy mass.", "Values are capped at 50 mₑ. A heavier mass is only rough, and the interpolation's noise can make it far too light.", "These masses can depend strongly on the U, and with the same U two codes differed by a quarter in one of our tests. Real carriers in such a crystal may hop as small polarons, which are left out.", "In reality an actinide's 5f bands are much changed by spin–orbit coupling and by correlation, which are left out, so the figures for any edge that is made of them are only a rough guide.", "Coordinates of k are in the reciprocal axes of the conventional cell.", "The remaining notes are on the crystal's structure and ground state.", "The ground state's moments on uranium are the spins alone, without the orbital moments that spin–orbit coupling brings. The real moments on uranium, and their order, may be quite different, or they may vanish.", "In our tests on UO₂, CeO₂ and CeF₃, the gap in r²SCAN+U was about 1 to 3 eV too narrow (against the measured gaps in Chen and Kaltsoyannis, J. Phys. Chem. C 126, 11426, 2022; Lukens et al., Chemical Science, 2023; and Itoh et al., Journal of Luminescence, 2009).", "With spin–orbit coupling a gap in r²SCAN+U is usually too narrow, so it needn't be nearer the real one than the gap without.", "r²SCAN+U can choose the wrong magnetic order, or give one to a crystal that really has none."], "caution": "Some of these results are doubtful; see the notes after them.", "structure": {"cell": {"a": 9.717, "b": 10.038, "c": 5.777}, "sites": [["Li", "8d", 0.1019, 0.0787, 0.1283], ["Li", "8d", 0.1275, 0.0527, 0.6226], ["U", "4c", 0.3638, 0.25, 0.8698], ["F", "4c", 0.1883, 0.25, 0.6268], ["F", "4c", 0.2001, 0.25, 0.1308], ["F", "8d", 0.0174, 0.6093, 0.1329], ["F", "8d", 0.0175, 0.6134, 0.6141], ["F", "8d", 0.2406, 0.5305, 0.3774]], "relaxed_in": "r²SCAN+U (U = 1 eV on uranium)", "starting_structure": "a calculated one from the Materials Project"}, "values": {"electron_mass_mₑ": "over 50", "electron_masses_by_direction_mₑ": {"along c": "over 50", "along a": "over 50", "along b": "over 50"}, "electron_density_of_states_mass_mₑ": 24, "effective_density_of_conduction_states_at_300_K_per_cm3": 3e+21, "conduction_bottom_at": "zone-boundary point k = (0.5, 0, 0.5)", "distance_to_the_next_conduction_band_of_its_spin_eV": 0.0, "distance_to_the_conduction_bottom_of_the_other_spin_eV": 0.83, "hole_mass_mₑ": "over 50", "hole_masses_by_direction_mₑ": {"along c": "over 50", "along b": "over 50", "along a": "over 50"}, "hole_density_of_states_mass_mₑ": 21, "effective_density_of_valence_states_at_300_K_per_cm3": 2.4e+21, "valence_top_at": "Γ", "distance_to_the_next_valence_band_of_its_spin_eV": 0.0, "distance_to_the_valence_top_of_the_other_spin_eV": "over 3"}, "ground_state": {"method": "r²SCAN+U", "program": "dft", "energy_above_hull_meV_per_atom": 13, "magnetic_order": "ferromagnetic", "kind_of_order_is_decided_in_this_method": false}, "notes_on_the_results": {"notes": ["Electrons, whose edge lies at the zone-boundary point k = (0.5, 0, 0.5): 53 mₑ along c, 230 along a and 430 along b, with a harmonic mean of 120. Their density-of-states mass, that of one band with both spins which would hold as many carriers as all their valleys do, is 24.0 mₑ. Two bands of one spin meet at the edge, to within 5 meV. The other spin's edge lies about 0.83 eV higher.", "Holes, whose edge lies at Γ: 72 mₑ along c, 260 along b and 640 along a, with a harmonic mean of 160. Their density-of-states mass, that of one band with both spins which would hold as many carriers as all their valleys do, is 20.8 mₑ. At the edge's own wavevector, the next band of its spin lies 0.02 eV lower. Among the states within 0.1 eV of the edge, that vertical distance falls to zero. The other spin's edge lies about 3.39 eV lower.", "HSE06 puts the conduction bottom at zone-boundary point k = (0, 0, 0.5), so the electrons' masses may differ from these.", "The gap of these bands, 1.95 eV, is well under HSE06's, 3.52, so their edges may be other states than the real ones, or have other shapes.", "The remaining notes are on the crystal's structure and ground state.", "The magnetic order is undecided, since the lowest states are too close to rank with confidence.", "The ground state's band edges weren't searched for again with spin–orbit coupling, so its gap with that may be too wide."], "on_the_method": {"known_error": "We have no test on magnets or on bands as narrow as its electrons' and holes', whose masses depend strongly on the functional and the U, and whose real carriers often hop as small polarons."}}, "run_times": {"this_property": ["r²SCAN+U single point with band energies, 5 runs (52 atoms, 72 k-points, spin-polarised): from 83 s (bands at 24 k-points) to 5.3 min (bands at 320 k-points) on 16 vCPUs (AMD EPYC), summing to 15 min.", "BoltzTraP2, band interpolation and Boltzmann transport (52 atoms, 20 bands, 24 irreducible k-points): 5 s on 4 vCPUs (AMD EPYC).", "Together these used 3.9 vCPU-hours."]}}